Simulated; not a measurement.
{"formula": "C13H13BrN2O5", "space_group": "P2_1", "property": "orbital make-up of the electronic states", "method": {"name": "r²SCAN+rVV10, with Löwdin's projections of the states", "program": "our DFT code", "known_error": "In our tests on 61 crystals, our DFT code and VASP agreed within 0.05 eV on a centre and 1 point on a share nine times in ten, but another choice of orbitals often changes a share by 10 to 60% of itself, and typically moves a centre by 0.1 eV, or by 0.3 for an early metal's d and 0.7 for a metal's p."}, "notes": ["Our DFT code projects the states on free atoms' orbitals, made orthogonal by Löwdin's method, and our own script averages over energy, so counts and shares are approximate.", "A shell's centre is the mean energy of the middle 80% of its filled states, over all its element's atoms, and its marks are the means around their 10% and 90% points. Its count includes its share of the bonds, so a formally empty shell has one too.", "Energies are from the valence-band top, and states are counted down to −12 eV. A shell may have gaps between its marks, so its centre is a mean and needn't be a level. Weight in a distant band can pull a mark far out, and the centre too.", "The shares of the highest filled and the lowest empty state are means over any states that are degenerate with them. Those within 0.3 eV can differ, since a flatter band nearby can outweigh that state.", "The rest of the states lies in shells that aren't named, such as most elements' outer s, or in no orbital, as between the atoms.", "These states are calculated without spin–orbit coupling, which would split Br 4p.", "The remaining notes are on the crystal's structure and ground state.", "In a crystal of molecules, the gap in r²SCAN+rVV10 was typically 35 to 45% narrower than by G₀W₀ in our tests."], "caution": "Some of these results are doubtful; see the notes after them.", "structure": {"cell": {"a": 5.346, "b": 17.015, "c": 7.327, "beta": 93.42}, "sites": [["C", "2a", 0.0029, 0, 0.2373], ["C", "2a", 0.0124, 0.447, 0.4375], ["C", "2a", 0.0543, 0.6604, 0.1236], ["C", "2a", 0.0364, 0.0959, 0.9752], ["C", "2a", 0.0261, 0.4239, 0.873], ["C", "2a", 0.082, 0.5719, 0.8697], ["C", "2a", 0.1156, 0.4968, 0.5811], ["C", "2a", 0.2604, 0.7028, 0.0727], ["C", "2a", 0.2868, 0.6152, 0.8188], ["C", "2a", 0.3131, 0.8572, 0.6491], ["C", "2a", 0.3161, 0.544, 0.5454], ["C", "2a", 0.378, 0.6794, 0.9182], ["C", "2a", 0.5086, 0.8111, 0.5549], ["H", "2a", 0.0472, 0.8737, 0.2052], ["H", "2a", 0.066, 0.9268, -0.0018], ["H", "2a", 0.1815, 0.8195, 0.7167], ["H", "2a", 0.1955, 0.0627, 0.9317], ["H", "2a", 0.2066, 0.0042, 0.2631], ["H", "2a", 0.3307, 0.753, 0.1504], ["H", "2a", 0.357, 0.5131, 0.2864], ["H", "2a", 0.3966, 0.8977, 0.7509], ["H", "2a", 0.4239, 0.7624, 0.4765], ["H", "2a", 0.3519, 0.2879, 0.3445], ["H", "2a", 0.3942, 0.3492, 0.5375], ["H", "2a", 0.4438, 0.0894, 0.6294], ["H", "2a", 0.5409, 0.7106, 0.8759], ["O", "2a", 0.0834, 0.4426, 0.2804], ["O", "2a", 0.1785, 0.9026, 0.5087], ["O", "2a", 0.4163, 0.5965, 0.6674], ["O", "2a", 0.3283, 0.3344, 0.9769], ["O", "2a", 0.4529, 0.4533, 0.9338], ["N", "2a", 0.2902, 0.4025, 0.9309], ["N", "2a", 0.4389, 0.5443, 0.3919], ["Br", "2a", 0.0998, 0.1922, 0.6607]], "relaxed_in": "r²SCAN+rVV10", "starting_structure": "a measured one from the Crystallography Open Database"}, "values": {"filled_shells": {"C 2p": {"electrons_per_atom": 2.6, "centre_eV": -5.36, "lower_mark_eV": -9.4, "upper_mark_eV": -1.5}, "H 1s": {"electrons_per_atom": 0.6, "centre_eV": -6.01, "lower_mark_eV": -10.1, "upper_mark_eV": -3.1}, "O 2p": {"electrons_per_atom": 4.3, "centre_eV": -4.45, "lower_mark_eV": -8.9, "upper_mark_eV": -1.6}, "N 2p": {"electrons_per_atom": 2.9, "centre_eV": -6.86, "lower_mark_eV": -9.3, "upper_mark_eV": -1.5}, "Br 4p": {"electrons_per_atom": 5.0, "centre_eV": -2.92, "lower_mark_eV": -5.9, "upper_mark_eV": -1.5}}, "shares_within_0.3_eV_of_the_valence_band_top_percent": {"C 2p": 59, "O 2p": 18, "N 2p": 14, "H 1s": 4, "Br 4p": 3, "the rest": 3}, "shares_within_0.3_eV_of_the_conduction_band_bottom_percent": {"O 2p": 51, "N 2p": 39, "H 1s": 5, "C 2p": 2, "the rest": 3}, "shares_of_the_highest_filled_state_percent": {"C 2p": 59, "O 2p": 18, "N 2p": 12, "Br 4p": 4, "H 1s": 4, "the rest": 2}, "shares_of_the_lowest_empty_state_percent": {"O 2p": 51, "N 2p": 38, "H 1s": 5, "C 2p": 2, "the rest": 3}}, "ground_state": {"method": "r²SCAN+rVV10", "program": "our DFT code", "energy_above_hull_meV_per_atom": 341, "magnetic_order": "none"}, "notes_on_the_results": {"notes": ["What a shell has below the lowest energy that is counted, as in the 2s bands of N, O and F, is left out, so its count can be short. That limit may run through a band here, so the marks and centres of H 1s may depend on it.", "The remaining notes are on the crystal's structure and ground state.", "The crystal's relaxation moved far from the starting structure.", "Its volume ends 7% smaller than in the measured structure from which it began. The calculation leaves out thermal and zero-point expansion."]}, "run_times": {"this_property": ["Our DFT code, r²SCAN+rVV10 single point with density of states (68 atoms, 60 k-points, 352-point k-mesh for the density of states): 4.1 min on 16 vCPUs (AMD EPYC)."]}}